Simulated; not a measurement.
{"formula": "Ta2CuZn3", "space_group": "P6_3/mmc", "property": "magnetic ground state among collinear orders", "method": {"name": "r²SCAN", "program": "dft", "known_error": "On metals with no moment on V to Ni or in an f shell in our tests, it told rightly whether a magnet has a net moment or is an antiferromagnet in 4 of 7, gave moments to 7 of 18 that have no magnetic order, and made weak magnets' moments several times too large. Its competing phases and elements may have used any of our builds. Put on one zero, their energies agreed within 0.13 meV per atom in nine of ten, but about one magnetic run in fifty ended in another state."}, "notes": ["The moments are spins alone, and a site's is that within a sphere whose radius is about 0.4 of its atom's shortest bond.", "The values with spin–orbit coupling rest on a further run, with no atom moved and the spins started along c. All the others leave it out."], "caution": "Some of these results are doubtful; see the notes after them.", "values": {"magnetic_order": "ferromagnetic", "kind_of_order_is_decided_in_this_method": false, "net_moment_μB_per_formula_unit": 0.5, "magnetisation_T": 0.068, "site_moments_μB": {"Ta": 0.15, "Cu": 0.03}, "spin_polarisation_at_fermi_level_percent": -41, "with_spin_orbit": {"net_spin_moment_μB_per_formula_unit": 0.37}, "without_it_on_the_same_k_points": {"net_spin_moment_μB_per_formula_unit": 0.5}, "list_of_orders": [{"order": "parallel spins (0.1 μB on Ta)", "energy_meV_per_magnetic_atom": 0}, {"order": "no moments", "energy_meV_per_magnetic_atom": 2.1}]}, "structure": {"cell": {"a": 4.991, "c": 7.94}, "sites": [["Ta", "4f", "1/3", "2/3", 0.0665], ["Cu", "2a", 0, 0, 0], ["Zn", "6h", 0.8298, 0.6596, 0.25]], "relaxed_in": "r²SCAN", "starting_structure": "a calculated one from the Alexandria database"}, "ground_state": {"method": "r²SCAN", "program": "dft", "energy_above_hull_meV_per_atom": 40}, "notes_on_the_results": {"notes": ["By their coarse meshes of k-points, the list's energies can be several meV off.", "The polarisation is averaged over about 0.1 eV, and is negative since it favours the minority spin.", "The magnetic order is undecided, since the lowest states are too close to rank with confidence. One of them has no moments, and the values are for another. DFT often gives a metal weak moments that the real one lacks, so this one's may not be real.", "This is the lowest state found from seven collinear starts. The list's distances and energies, per Ta, are from rougher runs with fewer k-points, on the structure relaxed from parallel spins. With the full k-points, and relaxed only where that promised a gain, the best other state lies 2.2 meV per Ta higher."]}}